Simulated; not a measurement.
{"formula": "Sr2Mn12P7", "space_group": "P-6", "property": "relaxed structure and formation energy", "method": {"name": "r²SCAN", "program": "dft", "known_error": "On magnetic metals in our tests, it missed measured formation enthalpies by 0.08 eV per atom and volumes by 2% on average. Its competing phases and elements may have used any of our builds. Put on one zero, their energies agreed within 0.13 meV per atom in nine of ten, but about one magnetic run in fifty ended in another state."}, "notes": ["A learned potential took the relaxation's first steps, and DFT finished it. No distortion of lower symmetry was looked for, except any that an order of spins or orbitals brings, so the crystal may be unstable against one.", "The hull is built from a list of measured and predicted phases of these elements, in the same method. Most of those were relaxed by a learned potential and then loosely by DFT, which in a few left the potential's cell as it was.", "In our tests the cohesive energies of 22 transition metals missed by 0.4 eV per atom on average, and a compound carries its elements' errors in proportion.", "The states at the Fermi level are averaged over about 0.1 eV.", "A label such as Sr1 counts that element's sites, in the structure's order.", "Our list of phases has no other structure of this formula, so none was compared.", "r²SCAN can give a metal moments that are too large, or that the real one lacks, and can choose the wrong order.", "r²SCAN's large moments on Mn made several metals' volumes over 5% too large in our tests."], "structure": {"cell": {"a": 9.706, "c": 3.903}, "sites": [["Sr", "1a", 0, 0, 0], ["Sr", "1d", "1/3", "2/3", 0.5], ["Mn", "3j", 0.0887, 0.3812, 0], ["Mn", "3j", 0.3899, 0.214, 0], ["Mn", "3k", 0.0503, 0.7638, 0.5], ["Mn", "3k", 0.5443, 0.1088, 0.5], ["P", "1e", "2/3", "1/3", 0], ["P", "3j", 0.0779, 0.6312, 0], ["P", "3k", 0.2603, 0.0445, 0.5]], "relaxed_in": "r²SCAN", "before_relaxation": {"source": "a guess, made by putting other elements into a known structure and scaling its cell", "space_group": "P-6", "cell": {"a": 9.54, "c": 3.769}, "sites": [["Sr", "1a", 0, 0, 0], ["Sr", "1d", "1/3", "2/3", 0.5], ["Mn", "3j", 0.0999, 0.3897, 0], ["Mn", "3j", 0.3992, 0.2168, 0], ["Mn", "3k", 0.0486, 0.767, 0.5], ["Mn", "3k", 0.5336, 0.0967, 0.5], ["P", "1e", "2/3", "1/3", 0], ["P", "3j", 0.0718, 0.6247, 0], ["P", "3k", 0.2608, 0.0408, 0.5]]}}, "values": {"formation_energy_eV_per_atom": -0.642, "energy_above_hull_meV_per_atom": 70, "cohesive_energy_eV_per_atom": 3.79, "band_gap_eV": 0.0, "states_at_fermi_level_per_eV_per_atom": 0.52, "unenhanced_sommerfeld_coefficient_mJ_per_K2_per_mol_of_atoms": 1.23, "density_g_per_cm3": 5.48, "volume_Å3_per_atom": 15.17, "magnetic_order": "ferrimagnetic", "kind_of_order_is_decided_in_this_method": true, "net_moment_μB_per_formula_unit": 2.17, "dimensions_of_bonding": 3, "is_polar": false, "nearest_neighbours_Å": {"Mn–P": 2.33, "Sr–P": 3.04}, "neighbours": {"Sr1 and Sr2": "6 P at 3.04 to 3.05 Å [SrP₆ trigonal prism]", "Mn1 and Mn3": "4 P at 2.43 to 2.48 Å and 5 Mn at 2.60 to 2.96 Å [MnP₄ tetrahedron, angles 106 to 112°]", "Mn2": "4 P (1 at 2.33, 1 at 2.37 and 2 at 2.46 Å) and 7 Mn at 2.60 to 2.94 Å [MnP₄ tetrahedron, angles 99 to 114°]", "Mn4": "5 P (1 at 2.50, 2 at 2.69 and 2 at 2.72 Å) and 7 Mn at 2.76 to 2.96 Å", "P1": "9 Mn (3 at 2.33 and 6 at 2.72 Å)", "P2": "7 Mn at 2.37 to 2.69 Å and 2 Sr at 3.04 Å", "P3": "7 Mn at 2.45 to 2.50 Å and 2 Sr at 3.05 Å"}, "shortest_distances_of_other_pairs_Å": {"Sr–Mn": 3.23, "Sr–Sr": 3.9}, "lowest_mixture_of_other_formulas": [{"formula": "SrMn2P2", "space_group": "I4/mmm", "share_of_atoms": 0.476, "formation_energy_eV_per_atom": -0.997, "structure_is_by_analogy": true}, {"formula": "Mn2P", "space_group": "Pnma", "share_of_atoms": 0.429, "formation_energy_eV_per_atom": -0.553, "structure_is_by_analogy": true}, {"formula": "Mn", "share_of_atoms": 0.095}], "energy_above_that_mixture_meV_per_atom": 70}, "notes_on_the_results": {"notes": ["Through its 6 P, each Sr shares faces with 2 Sr, edges with 12 Mn, and corners with 18 Mn. Through their 4 P, Mn1 and Mn3 each share edges with 3 Sr and 5 Mn, and corners with 2 Sr and 14 Mn (Mn–P–Mn 106 to 146°). Through its 4 P, Mn2 shares edges with 1 Sr and 7 Mn, and corners with 4 Sr and 12 Mn (Mn–P–Mn 105 to 146°). Through its 5 P, Mn4 shares edges with 1 Sr and 11 Mn, and corners with 4 Sr and 12 Mn (Mn–P–Mn 112 to 139°).", "The formation energy is relative to fcc Sr (ferromagnetic in r²SCAN, unlike the real metal; the moments lower that metal by about 8 meV per Sr atom), antiferromagnetic δ-Mn (lower in r²SCAN than its usual form) and black P (measured enthalpies usually start from red P or else from white P, which lies higher).", "The Mn₂P in the mixture lies 18 meV per atom below a measured form, which is in space group P-62m (COD 1539073)."]}, "run_times": {"relaxation_and_ground_state": ["The learned potential PET-OMat, first guess at the structure, which DFT may not use (21 atoms): 10 s on 4 vCPUs (Intel Xeon).", "r²SCAN single point, 2 runs (21 atoms, spin-polarised): 60 s (63 k-points) and 67 s (54 k-points) on 4 vCPUs (Intel Xeon).", "r²SCAN single point, 104 runs (spin-polarised): from 10 s (21 atoms, 176 k-points, light settings) to 5.4 min (42 atoms, 252 k-points) on 16 vCPUs, summing to 72 min.", "r²SCAN relaxation, 10 runs (spin-polarised): from 24 s (21 atoms, 160 k-points, 2 steps) to 5.7 min (21 atoms, 160 k-points, 7 steps) on 16 vCPUs, summing to 16 min.", "r²SCAN single point with band energies (21 atoms, 504 k-points, bands at 113 k-points, spin-polarised): 2.5 min on 16 vCPUs (Intel Xeon).", "Together these used 24 vCPU-hours."]}}